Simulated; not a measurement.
{"formula": "Tl6Te3S", "space_group": "C2/m", "property": "band gap", "method": {"name": "HSE06, without phonons or spin–orbit coupling, but for the values that name the coupling", "program": "dft", "known_error": "In our tests HSE06 closed several narrow gaps, of up to 0.3 eV, and an optical one of 0.75 eV. A zero can also be false where the real crystal has a lower symmetry."}, "notes": ["The calculation keeps the crystal's symmetry, so it could miss a gap that needs orbitals or charges to order, or atoms to pair."], "caution": "The crystal's structure or ground state is in some doubt; see the notes after the results.", "structure": {"cell": {"a": 14.64, "b": 6.932, "c": 6.624, "beta": 105.86}, "sites": [["Tl", "4i", 0.3785, 0, 0.7661], ["Tl", "8j", 0.1452, 0.2522, 0.7732], ["Te", "2a", 0, 0, 0], ["Te", "4i", 0.168, 0, 0.381], ["S", "2d", 0, 0.5, 0.5]], "relaxed_in": "r²SCAN+rVV10", "starting_structure": "a calculated one from the Alexandria database"}, "values": {"band_gap_eV": 0.0, "band_gap_with_spin_orbit_eV": 0.0}, "ground_state": {"method": "r²SCAN+rVV10", "program": "dft", "energy_above_hull_meV_per_atom": 41, "band_gap_eV": 0.0, "band_gap_with_spin_orbit_eV": 0.0, "magnetic_order": "none"}, "notes_on_the_results": {"notes": ["The valence and conduction bands overlap, by at least 0.06 eV.", "When HSE06 is made self-consistent with spin–orbit coupling, any gap is still under 0.05 eV.", "The remaining notes are on the crystal's structure and ground state.", "The ground state's bands, in r²SCAN+rVV10, touch or overlap only slightly, and that functional can close a real gap."]}, "run_times": {"this_property": ["HSE06 single point with band energies (10 atoms, 48 k-points, bands at 8 k-points): 3.6 min on 16 vCPUs (AMD EPYC).", "HSE06+SOC single point with band energies (10 atoms, 48 k-points, bands at 1 k-point): 3.6 min on 32 vCPUs (Intel Xeon).", "Together these used 2.9 vCPU-hours."]}}